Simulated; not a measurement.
{"formula": "C4H6NiO6", "space_group": "P2_1/c", "property": "electronic permittivity and Born charges", "method": {"name": "HSE06 perturbation theory, with the ions held, on the structure from r²SCAN+U+rVV10 (U = 2.4 eV on Ni), in its magnetic order", "program": "dft", "known_error": "In our tests of HSE06 on 15 magnetic insulators, beside four in which it gave no value or didn't finish, the electronic permittivity was typically 6% from the measured one, and no crystal's mean error was much over 10%, except in two compounds of Eu, whose values were 20 and 51% too high, but no tested crystal was molecular or hydrogen-bonded or was made of layers or chains."}, "notes": ["The indices and the reflectance, at normal incidence, hold well below the gap and above the vibrations, and the polarisability is by Clausius and Mossotti's relation. A single permittivity is a mean over directions, and the single index and the reflectance follow from the mean electronic permittivity. The principal indices are listed lowest first, and the birefringence is their spread.", "Tensors have x along a and y in the plane of a and b, and a Born tensor is that of the atom at its site's listed position, with a row for each direction of the field. An element's sites are numbered in the structure's order.", "The structure's stability wasn't tested in HSE06.", "The remaining notes are on the crystal's structure and ground state.", "In our tests on oxides of divalent Mn or Ni, the gap in r²SCAN with a U was mostly too narrow, by up to 1.8 eV.", "r²SCAN+U+rVV10 can choose the wrong magnetic order, or give one to a crystal that really has none."], "values": {"electronic_permittivity": 2.61, "refractive_index": 1.61, "principal_refractive_indices": [1.58, 1.603, 1.658], "birefringence": 0.078, "reflectance_below_the_gap": 0.055, "electronic_polarisability_Å3_per_formula_unit": 12.1, "electronic_permittivity_tensor": [[2.5, 0, 0.03], [0, 2.57, 0], [0.03, 0, 2.75]], "born_charges_e": [{"site": "Ni", "mean": 2.09, "tensor": [[1.64, 0.2, -0.48], [-0.13, 2.41, -0.05], [-0.45, -0.19, 2.22]]}, {"site": "H1", "mean": 0.02, "tensor": [[0.1, -0.02, -0.04], [-0.04, -0.06, 0.04], [-0.01, -0.03, 0.02]]}, {"site": "H2", "mean": 0.13, "tensor": [[0.24, 0.04, -0.03], [0.05, 0.1, -0.05], [0.04, -0.06, 0.03]]}, {"site": "H3", "mean": 0.73, "tensor": [[1.17, -0.28, 0.45], [-0.13, 0.36, -0.02], [0.7, -0.16, 0.67]]}, {"site": "C1", "mean": 1.71, "tensor": [[1.26, 0.67, 0.1], [0.82, 1.6, -1.0], [-0.07, -1.24, 2.27]]}, {"site": "C2", "mean": 0.37, "tensor": [[-0.18, 0.2, -0.06], [0.14, 0.54, 0.42], [-0.13, 0.43, 0.74]]}, {"site": "O1", "mean": -1.52, "tensor": [[-1.12, -0.32, 0.01], [-0.18, -1.19, 0.9], [-0.33, 0.67, -2.27]]}, {"site": "O2", "mean": -1.37, "tensor": [[-1.24, 0.4, 0.1], [0.62, -1.55, -0.51], [0.45, -0.85, -1.32]]}, {"site": "O3", "mean": -1.11, "tensor": [[-1.07, 0, -0.29], [-0.09, -1.01, 0.29], [-0.42, 0.42, -1.26]]}]}, "structure": {"cell": {"a": 4.978, "b": 6.894, "c": 8.951, "beta": 108.45}, "sites": [["Ni", "2a", 0, 0, 0], ["H", "4e", 0.2088, 0, 0.4163], ["H", "4e", 0.3472, 0.1851, 0.3234], ["H", "4e", 0.4695, 0.198, 0.0668], ["C", "4e", 0.0985, 0.7026, 0.2162], ["C", "4e", 0.1988, 0.1548, 0.3879], ["O", "4e", 0.1984, 0.617, 0.3473], ["O", "4e", 0.239, 0.6739, 0.6691], ["O", "4e", 0.265, 0.2332, 0.0289]], "relaxed_in": "r²SCAN+U+rVV10 (U = 2.4 eV on Ni)", "starting_structure": "a measured one from the Crystallography Open Database"}, "ground_state": {"method": "r²SCAN+U+rVV10", "program": "dft", "energy_above_hull_meV_per_atom": 146, "magnetic_order": "antiferromagnetic"}, "notes_on_the_results": {"notes": ["Light that passes straight through the layers has indices of 1.603 and 1.643, which differ by 0.040.", "The remaining notes are on the crystal's structure and ground state.", "Its volume ends 10% smaller and its cell's b ends 10% shorter than in the measured structure from which it began. The calculation leaves out thermal and zero-point expansion."]}, "run_times": {"this_property": ["HSE06 single point (34 atoms, 12 k-points, spin-polarised): 29 s on 16 vCPUs (Intel Xeon).", "HSE06 DFPT permittivity and Born charges with their ground state (34 atoms, 12 k-points, further k-points of its own for the field's response, spin-polarised): 4.5 min on 32 vCPUs (Intel Xeon).", "Together these used 2.6 vCPU-hours."]}}